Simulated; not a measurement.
{"formula": "Cd7ZnTe8", "space_group": "F-43m", "property": "Seebeck coefficient against doping and temperature", "of": {"carriers": "holes"}, "method": {"name": "Boltzmann equation at a constant relaxation time, on r²SCAN's bands with spin–orbit coupling and without rVV10", "program": "The DFT code and BoltzTraP2 26.3.1", "known_error": "In our tests on 18 doped crystals with gaps under 1 eV in r²SCAN, it missed 76 measured coefficients by 24 μV/K in the median, and nine in ten by under 100."}, "notes": ["BoltzTraP2 interpolated the bands from 47 k-points that symmetry leaves distinct, and misses further points near the edges by about 1 meV.", "Each mass is that of one parabolic band with as many holes and the same conductivity or Seebeck coefficient.", "While one sign of carrier conducts, the coefficient depends on how the relaxation time changes with energy, and not on its length. The second set of values has scattering in proportion to the density of states, which in doped crystals missed measurements by more, nearly always falling short, and sometimes had the wrong sign.", "The highest power factor is sought among the dopings of 10¹⁷ to 10²¹ per cm³ that give the coefficient the carriers' own sign, and leave the Fermi level within 0.5 eV of the gap.", "Doping only moves the Fermi level in the static crystal's bands, which is crude at 10²¹ per cm³. Phonon drag and polarons are left out, and whether the crystal can be so doped or so heated isn't calculated.", "The remaining notes are on the crystal's structure and ground state.", "Without spin–orbit coupling, a narrow gap in r²SCAN+rVV10 of a compound of Sb, Te, Hg or Tl can be too wide as well as too narrow.", "With spin–orbit coupling a gap in r²SCAN+rVV10 is usually too narrow, so it needn't be nearer the real one than the gap without."], "caution": "Some of these results are doubtful; see the notes after them.", "structure": {"cell": {"a": 12.924}, "sites": [["Cd", "4a", 0, 0, 0], ["Cd", "24g", 0.0015, 0.25, 0.25], ["Zn", "4b", 0.5, 0.5, 0.5], ["Te", "16e", 0.3804, 0.3804, 0.3804], ["Te", "16e", 0.8749, 0.8749, 0.8749]], "relaxed_in": "r²SCAN+rVV10", "starting_structure": "an ordered model of a disordered alloy, made by putting other elements into a structure from the Materials Project or the Crystallography Open Database and relaxing it with the learned potential PET-OMat"}, "values": {"net_doping_per_cm3": [1e+18, 1e+19, 1e+20, 1e+21], "seebeck_coefficient_microvolt_per_K": {"300 K": [474, 279, 111, 29], "600 K": [567, 370, 184, 57], "900 K": [609, 426, 235, 84]}, "seebeck_coefficient_with_scattering_by_density_of_states_microvolt_per_K": {"300 K": [420, 229, 73, 5], "600 K": [511, 314, 133, 18], "900 K": [289, 362, 176, 34]}, "conductivity_over_relaxation_time_1e18_per_ohm_m_s": {"300 K": [0.05, 0.49, 4.7, 37], "600 K": [0.047, 0.46, 4.5, 36], "900 K": [0.044, 0.43, 4.2, 34]}, "undoped_seebeck_coefficient_microvolt_per_K": {"600 K": -559, "900 K": -365}, "undoped_seebeck_coefficient_with_scattering_by_density_of_states_microvolt_per_K": {"600 K": -807, "900 K": -535}, "undoped_conductivity_over_relaxation_time_1e18_per_ohm_m_s": {"600 K": 0.00028, "900 K": 0.012}, "undoped_carriers_of_each_sign_per_cm3": {"600 K": 950000000000000.0, "900 K": 4.4e+16}, "fermi_level_below_the_valence_band_top_eV": {"300 K": [-0.08, -0.01, 0.08, 0.35], "600 K": [-0.21, -0.09, 0.05, 0.34], "900 K": [-0.37, -0.19, 0.01, 0.32]}, "conductivity_mass_in_electron_masses": {"300 K": [0.57, 0.57, 0.59, 0.76], "600 K": [0.6, 0.61, 0.63, 0.79], "900 K": [0.65, 0.65, 0.67, 0.83]}, "seebeck_mass_in_electron_masses": {"300 K": [0.86, 0.86, 0.88, 0.98], "600 K": [0.89, 0.89, 0.9, 0.97], "900 K": [0.91, 0.92, 0.93, 0.98]}, "highest_power_factor_over_relaxation_time_1e10_W_per_m_K2_s": {"300 K": 5.9, "600 K": 16, "900 K": 28}, "doping_at_that_power_factor_per_cm3": {"300 K": 7e+19, "600 K": 2e+20, "900 K": 4e+20}, "seebeck_coefficient_at_that_power_factor_microvolt_per_K": {"300 K": 129, "600 K": 135, "900 K": 143}, "gap_of_these_bands_eV": 0.97}, "ground_state": {"method": "r²SCAN+rVV10", "program": "dft", "energy_above_hull_meV_per_atom": 7, "magnetic_order": "none"}, "notes_on_the_results": {"notes": ["The undoped crystal's own electrons and holes change the coefficient by 10 μV/K or more up to 10¹⁸ per cm³ at 900 K, and the second set's often at heavier doping and lower temperature too. Those values hang on the gap, and on giving electrons and holes the same relaxation time. r²SCAN usually makes a gap too narrow. HSE06 gives these bands a gap of 1.32 eV.", "The bands have a gap of 0.97 eV, against a gap of 1.23 eV without spin–orbit coupling.", "Within 0.3 eV of their top, the valence bands have maxima at Γ (one valley, shared by 2 bands).", "The undoped values hang on the gap, and the coefficient above all on the assumption that electrons and holes have the same relaxation time. At 600 and 900 K they hold only for a perfect crystal, since a real one's defects can outnumber so few carriers. At 600 K the coefficient can be tens of μV/K off, since the sums count no state over 18 kT from the Fermi level. At 300 K the gap is too wide for the sums to give them.", "The remaining notes are on the crystal's structure and ground state.", "The ground state's band edges weren't searched for again with spin–orbit coupling, so its gap with that may be too wide."]}, "run_times": {"this_property": ["r²SCAN single point, 2 runs (16 atoms): 9 s (16 k-points) and 15 s (4×4×4 k-mesh) on 4 vCPUs (AMD EPYC).", "r²SCAN single point with band energies, 2 runs (16 atoms, 16 k-points): 8 s (bands at 2 k-points) and 26 s (bands at 22 k-points) on 4 vCPUs (AMD EPYC).", "r²SCAN+SOC single point with band energies, 4 runs (16 atoms, 16 k-points): from 24 s (bands at 8 k-points) to 60 s (bands at 33 k-points) on 16 vCPUs (AMD EPYC), summing to 2.3 min.", "BoltzTraP2, band interpolation and Boltzmann transport (16 atoms, 24 bands, 47 irreducible k-points): 4 s on 4 vCPUs (AMD EPYC).", "BoltzTraP2, band interpolation and search for valleys (16 atoms, 24 bands, 47 irreducible k-points): 2 s on 4 vCPUs (AMD EPYC).", "Together these used 42 vCPU-minutes."]}}